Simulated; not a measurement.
{"formula": "CuSnSbTe3", "space_group": "P2_1/m", "property": "plasma frequency and Fermi velocity", "method": {"name": "r²SCAN+rVV10", "program": "The DFT code and BoltzTraP2 26.3.1", "known_error": "In our tests on 28 metals, its plasma frequencies missed the measured ones by 13% in the median and were mostly too high, most of all in the magnets Fe and FeSn, at 1.7 and 2.6 times the measured."}, "notes": ["BoltzTraP2 interpolated the bands from 3276 irreducible k-points. The sums over the Fermi surface are at 300 K, without spin–orbit coupling. The plasma frequency is Drude's, unscreened. All electrons are taken to have one mean free path λ, which isn't calculated. Correlations that make electrons heavier are left out.", "The remaining notes are on the crystal's structure and ground state.", "r²SCAN+rVV10 puts Cu's and Ag's filled d levels too high, so such a compound's gap is typically 0.6 to 1.1 eV too narrow, and can close."], "values": {"plasma_frequency_eV": 2.58, "rms_fermi_velocity_1e5_m_per_s": 5.41, "resistivity_times_mean_free_path_1e-16_ohm_m2": 44.6, "lowest_plasma_frequency_eV": 0.73, "highest_plasma_frequency_eV": 3.16, "resistivity_times_mean_free_path_along_best_axis_1e-16_ohm_m2": 28.5, "resistivity_times_mean_free_path_along_worst_axis_1e-16_ohm_m2": 313}, "structure": {"cell": {"a": 8.983, "b": 4.278, "c": 9.496, "beta": 104.01}, "sites": [["Cu", "2e", 0.0713, 0.25, 0.025], ["Sn", "2e", 0.1652, 0.25, 0.6825], ["Sb", "2e", 0.6585, 0.25, 0.6641], ["Te", "2e", 0.0917, 0.25, 0.3549], ["Te", "2e", 0.5693, 0.25, 0.3154], ["Te", "2e", 0.7703, 0.25, 0.9824]], "relaxed_in": "r²SCAN+rVV10", "starting_structure": "a calculated one from the Alexandria database"}, "ground_state": {"method": "r²SCAN+rVV10", "program": "dft", "energy_above_hull_meV_per_atom": 57, "magnetic_order": "none"}, "notes_on_the_results": {"notes": ["The plasma frequency is 3.16 eV along b, 3.08 at 3° from a and 0.73 at 3° from the normal to the ab plane, with a root mean square of 2.58. On their own k-mesh, these sums have 0.26 states per eV and atom at the Fermi level.", "The resistivity times λ is 28.5 × 10⁻¹⁶ Ω m² along b, 34.6 at 4° from a and 313 at 4° from the normal to the ab plane, with a harmonic mean of 44.6."]}, "run_times": {"this_property": ["r²SCAN+rVV10 single point with band energies, 11 runs (12 atoms, 144 k-points): from 24 s (bands at 64 k-points) to 1.8 min (bands at 1,208 k-points) on 16 vCPUs, summing to 11 min.", "BoltzTraP2, band interpolation and Boltzmann transport, 4 runs (12 atoms, 7 bands): from 5 s (64 irreducible k-points) to 10 s (1,208 irreducible k-points) on 4 vCPUs (AMD EPYC), summing to 26 s.", "BoltzTraP2, band interpolation and Boltzmann transport (12 atoms, 7 bands, 3,276 irreducible k-points): 24 s on 32 vCPUs (Intel Xeon).", "Together these used 3.2 vCPU-hours."]}}